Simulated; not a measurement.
{"material": "amorphous Si₅₆Ge₂₄Mg₂₀ oxide", "nominal_atomic_percent": {"Ge": 8.57, "Mg": 7.14, "O": 64.29, "Si": 20.0}, "how_its_cells_were_made": "The learned potential PET-MAD-S 1.6 cooled 6 melts of about 100 atoms (starting temperature 3800 to 4300 K) at 83 to 94 K/ps, with its pressure corrected to DFT's, to 45% of their starting temperature, and then to 300 K in a few ps. VASP, in r²SCAN+rVV10 without spin, then relaxed each glass's atoms and volume at 0 K. Springs kept the hot anions from pairing. So fast a quench leaves more disorder than a real glass has, and the composition may really crystallise or unmix.", "cell": "Number 5 of 6. One cell's values scatter about the glass's.", "atoms_in_the_cell": {"Ge": 9, "Mg": 7, "O": 65, "Si": 20}, "structure": {"method": "A learned potential's quench, last relaxed in r²SCAN+rVV10 by our DFT code.", "cubic_cell_side_angstrom": 11.199, "positions_angstrom": {"Ge": [[10.58, 7.14, 7.12], [1.09, 9.58, 3.96], [1.46, 10.62, 10.02], [0.16, 11.14, 6.87], [6.26, 7.7, 10.45], [5.79, 1.0, 6.76], [7.06, 8.79, 3.28], [8.04, 0.25, 2.18], [6.2, 6.14, 7.7]], "Mg": [[2.56, 1.49, 7.23], [10.3, 5.99, 10.07], [0.91, 6.28, 4.72], [0.13, 3.43, 6.76], [8.82, 4.96, 7.72], [0.34, 6.92, 1.91], [4.15, 9.91, 8.89]], "O": [[7.57, 6.18, 6.6], [1.73, 2.49, 10.84], [9.99, 6.84, 0.65], [7.87, 7.79, 2.09], [5.79, 9.53, 10.11], [0.6, 10.48, 2.53], [5.53, 3.15, 2.92], [9.78, 3.45, 3.65], [8.78, 5.7, 4.43], [1.1, 6.52, 9.48], [9.66, 0.61, 1.73], [2.37, 6.54, 0.6], [0.38, 5.38, 3.04], [4.4, 0.1, 7.29], [7.93, 8.21, 10.76], [8.99, 1.86, 8.76], [3.11, 10.81, 10.28], [5.42, 3.53, 10.23], [0.88, 8.95, 10.03], [2.85, 9.73, 3.98], [10.29, 2.56, 11.07], [9.86, 9.31, 1.12], [4.07, 7.7, 5.12], [3.6, 2.16, 9.05], [7.5, 1.67, 2.93], [5.04, 5.42, 4.17], [3.11, 8.27, 8.65], [7.38, 0.32, 7.12], [9.81, 10.79, 7.6], [3.46, 7.51, 2.62], [5.8, 1.4, 5.04], [4.78, 5.75, 6.82], [5.95, 7.49, 8.7], [5.36, 9.19, 3.21], [6.98, 4.81, 8.58], [7.99, 10.23, 3.44], [5.79, 0.91, 10.04], [0.11, 5.73, 6.4], [9.55, 6.72, 8.43], [5.86, 2.42, 7.84], [0.69, 8.22, 7.51], [7.35, 3.51, 4.76], [2.92, 4.62, 9.95], [0.4, 10.06, 5.48], [1.34, 11.11, 8.24], [7.94, 3.51, 10.64], [0.58, 2.94, 2.02], [1.42, 3.16, 8.23], [6.65, 5.91, 10.89], [0.58, 4.76, 0.04], [7.13, 7.86, 4.74], [0.72, 7.91, 3.62], [0.29, 0.03, 11.19], [4.84, 7.62, 0.33], [7.03, 10.87, 0.87], [9.42, 3.81, 6.27], [0.58, 1.5, 6.34], [2.69, 5.4, 5.28], [9.55, 7.82, 5.84], [3.23, 2.78, 5.91], [4.47, 5.27, 1.61], [8.06, 10.83, 9.61], [3.11, 3.8, 3.34], [9.92, 4.26, 9.14], [0.95, 3.55, 4.7]], "Si": [[8.84, 4.09, 4.8], [4.18, 6.11, 5.36], [2.58, 3.73, 4.88], [6.51, 2.38, 3.96], [5.21, 2.22, 9.31], [3.89, 6.75, 1.26], [2.37, 3.13, 9.48], [8.55, 0.36, 8.25], [10.74, 10.68, 1.32], [0.48, 3.12, 0.43], [0.11, 3.83, 3.29], [4.56, 4.41, 2.97], [1.58, 8.04, 8.87], [9.29, 2.99, 9.88], [6.73, 4.48, 10.19], [3.96, 8.58, 3.74], [1.85, 5.6, 10.59], [6.69, 10.82, 10.48], [8.9, 8.03, 0.84], [8.29, 6.94, 5.34]]}}, "density": {"method": "The volume that VASP's r²SCAN+rVV10 gave after the learned potential's quench.", "known_error": "It was 4% from the measured density (root mean square) in 45 oxide glasses and dense films.", "g_per_cm3": 2.87}, "thermal_conductivity": {"method": "Calculated by the harmonic theory of Allen and Feldman, in r²SCAN+rVV10 without spin, by our plane-wave PAW DFT code. That relaxed the cell's atoms again at its volume, to 0.003 eV/Å, and found its force constants by perturbation theory, at 500 eV and Γ. They were interpolated to 4×4×4 wavevectors, with the long-ranged forces of the Born charges. A mode's diffusivity sums its couplings to the others by the heat flux, and we gave that sum's delta function a Gaussian's standard deviation of 1.4 meV, which is four spacings of the lower half of the modes. The modes have Bose–Einstein statistics, and the structure is frozen at every temperature. Anharmonicity, the long free paths of sound waves, any electrons' heat and a film's interfaces are left out.", "known_error": "It usually reads low, and it failed its check on films. For about 55 bulk oxide glasses at room temperature, it gave a median 0.8 of the measured value, and 0.65 to 1.1 for eight in ten. About a quarter of those were measured as diffusivities, which we multiplied by our own heat capacities. For 19 oxide and nitride films the median was 0.8 too, but that range was 0.5 to 1.6, and it predicted the changes between one laboratory's films no better than assuming none. In–Zn and In–Ga–Zn oxides read 0.45 to 0.75, and no oxide of Hf or Zr could be checked. Other temperatures are nearly unchecked, and the cold values can be much lower still, as Si₃N₄'s was at 100 K.", "at_300_k_w_per_m_k": 0.773, "along_x_y_and_z_at_300_k_w_per_m_k": [0.873, 0.669, 0.776], "by_temperature_w_per_m_k": {"100 K": 0.425, "150 K": 0.57, "200 K": 0.663, "250 K": 0.726, "300 K": 0.773, "400 K": 0.836, "500 K": 0.875, "600 K": 0.9}}, "dielectric_response": {"method": "Perturbation theory in r²SCAN+rVV10 by our DFT code, on a shifted 2×2×2 mesh, with the ions' part from the harmonic modes at Γ. One soft mode can dominate that part in a cell.", "known_error": "These weren't themselves checked against measurements. In 356 oxide cells both constants were a median 2% above those of a method in VASP, whose static constant erred by about 25% against measured oxides. That one was 1.6 to 1.8 times too high for five of nine films with much La or Zr, and only 0.4 to 0.6 of the four highest measured constants, those of Nb₂O₅, SrTa₂O₆, LaLuO₃ and a bismuth borate.", "electronic_dielectric_constant": 2.44, "static_dielectric_constant": 5.44, "mean_born_charges_e": {"Ge": 3.25, "Mg": 2.02, "O": -1.65, "Si": 3.19}}, "run_times": ["r²SCAN+rVV10 relaxation, perturbation theory with a field and Allen–Feldman sums in our DFT code (101 atoms): 462 s on 16 vCPUs (AMD EPYC)."]}